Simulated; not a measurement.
{"formula": "ZrTaO4", "space_group": "I4_1md", "property": "band gap and magnetic moments under pressure", "method": {"name": "r²SCAN, from cells of slightly less and more volume with the shape and atoms relaxed, at 0 K", "program": "dft", "known_error": "In our tests of r²SCAN on nine mostly stiff crystals without moments, the gap's dE/d ln V was on average 1.0 eV from the measured one and its dE/dP 7 meV per GPa, though a soft crystal's error per GPa can be many times that, and those tests say nothing of a magnet's slopes."}, "notes": ["The remaining notes are on the crystal's structure and ground state.", "The ground state's two gaps alone don't show whether spin–orbit coupling has inverted the bands.", "r²SCAN can choose the wrong magnetic order, or give one to a crystal that really has none."], "caution": "Some of these results are doubtful; see the notes after them.", "structure": {"cell": {"a": 6.875, "c": 6.262}, "sites": [["Zr", "4a", 0, 0, 0], ["Ta", "4a", 0, 0, 0.4962], ["O", "8b", 0, 0.292, 0.5167], ["O", "8b", 0, 0.3025, 0.991]], "relaxed_in": "r²SCAN", "starting_structure": "a calculated one from the Alexandria database"}, "values": {"gap_slope_with_pressure_meV_per_GPa": null, "gap_slope_with_log_volume_eV": null, "least_direct_gap_slope_with_log_volume_eV": 2.47, "log_moment_slope_with_log_volume": 0.36, "hydrostatic_bulk_modulus_GPa": 224}, "ground_state": {"method": "r²SCAN", "program": "dft", "energy_above_hull_meV_per_atom": 114, "band_gap_eV": 0.14, "band_gap_with_spin_orbit_eV": 0.05, "magnetic_order": "antiferromagnetic"}, "notes_on_the_results": {"notes": ["With 1% less and more volume (steps of 0.01 in ln V), and the shape and atoms relaxed, in the same magnetic order, the pressure changes by +2.24 and −2.23 GPa, which is a bulk modulus of 224 GPa. Each 1% of volume changes a by 0.41% and c by 0.18%.", "The r²SCAN gap changes by −46 meV when squeezed and by +37 meV when stretched. Those make no single slope. The squeezed side alone gives a dE/d ln V of 4.55 eV and the stretched side 3.73, and neither counts as a result.", "The least direct gap changes by −25 meV when squeezed and by +24 meV when stretched, so its dE/d ln V is 2.47 eV and its dE/dP is −11.0 meV per GPa.", "The integral of the spin density's size, which is 0.13 μB per atom, changes by −0.45% when squeezed and by +0.26% when stretched, so d ln m/d ln V is 0.36.", "Its elastic constants didn't settle whether the structure is mechanically stable, and these results are for it with its symmetry kept.", "Spin–orbit coupling more than halves the gap in r²SCAN, so these values, which leave it out, may be far off.", "The remaining notes are on the crystal's structure and ground state.", "In its magnetic order, a distortion strains the crystal by up to 0.3% and shifts atoms by up to 0.07 Å, which is averaged out in the structure that is given.", "In r²SCAN, a gap as narrow as this crystal's is often half the real one, or less."]}, "run_times": {"this_property": ["r²SCAN relaxation in a fixed cell, 9 runs (24 atoms, 128 k-points, spin-polarised): from 49 s (5 steps) to 82 s (8 steps) on 16 vCPUs (AMD EPYC), summing to 9.4 min.", "r²SCAN single point with band energies, 3 runs (24 atoms, 128 k-points, spin-polarised): from 61 s (bands at 137 k-points) to 93 s (bands at 235 k-points) on 16 vCPUs (AMD EPYC), summing to 3.6 min.", "Together these used 3.5 vCPU-hours."]}}